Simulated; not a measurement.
{"formula": "RbTcI6", "space_group": "C2/m", "property": "band gap", "method": {"name": "HSE06, without phonons or spin–orbit coupling", "program": "dft", "known_error": "In our tests HSE06 left no gap in two magnets that are measured to have one of about 1 eV or more."}, "notes": ["The calculation keeps the crystal's symmetry, so it could miss a gap that needs orbitals or charges to order, or atoms to pair.", "Spin–orbit coupling, which is left out, can open a gap in a partly filled 4d or 5d shell.", "The remaining notes are on the crystal's structure and ground state.", "Without a U, r²SCAN+rVV10 can turn an insulating oxide or halide with moments into a metal.", "r²SCAN+rVV10 can give a metal moments that are too large, or that the real one lacks, and can choose the wrong order."], "structure": {"cell": {"a": 11.493, "b": 7.503, "c": 9.493, "beta": 125.5}, "sites": [["Rb", "2a", 0, 0, 0], ["Tc", "2c", 0, 0, 0.5], ["I", "4i", 0.2376, 0, 0.5036], ["I", "8j", 0.1201, 0.2517, 0.7542]], "relaxed_in": "r²SCAN+rVV10", "starting_structure": "a calculated one from the Alexandria database"}, "values": {"band_gap_eV": 0.0}, "ground_state": {"method": "r²SCAN+rVV10", "program": "dft", "energy_above_hull_meV_per_atom": 92, "band_gap_eV": 0.0, "band_gap_with_spin_orbit_eV": 0.0, "magnetic_order": "ferromagnetic"}, "notes_on_the_results": {"notes": ["It isn't counted as a half-metal in HSE06: the minority spin has a gap of 1.00 eV, but the Fermi level lies at or beyond its lower edge."]}, "run_times": {"this_property": ["HSE06 single point with band energies (8 atoms, 48 k-points, bands at 5 k-points, spin-polarised): 82 s on 16 vCPUs (Intel Xeon).", "HSE06 single point with band energies (8 atoms, 48 k-points, bands at 5 k-points, spin-polarised): 47 s on 32 vCPUs (Intel Xeon).", "PBEsol+U single point, 6 runs (8 atoms, 12 k-points, spin-polarised): 6 to 12 s each on 4 vCPUs (Intel Xeon), summing to 59 s.", "PBEsol+U search for the lowest filling of the orbitals (8 atoms, 12 k-points, spin-polarised, light settings): 10 s on 4 vCPUs (Intel Xeon).", "Together these used 52 vCPU-minutes."]}}